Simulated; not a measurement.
{"formula": "NaCuSc2Se4", "space_group": "Cmcm", "property": "spin–orbit splittings at the band edges", "method": {"name": "r²SCAN with spin–orbit coupling", "program": "dft", "known_error": "In our tests on 11 semiconductors with no atom heavier than tellurium, r²SCAN's split-off energies were typically 5% under the measured ones (in Carrier and Wei, arXiv:cond-mat/0403409), while its gaps are usually too narrow, and its spin splittings have had only one test against measurement (Sakano et al., arXiv:1205.3005)."}, "notes": ["The bands, and so the gap, were made self-consistent with spin–orbit coupling, with no atom moved.", "The crystal has an inversion, which with time reversal keeps every level twofold, so no band's spins are split.", "Coordinates of k are in the reciprocal axes of the conventional cell.", "The remaining notes are on the crystal's structure and ground state.", "r²SCAN puts Cu's and Ag's filled d levels too high, so such a compound's gap is typically 0.6 to 1.1 eV too narrow, and can close."], "caution": "Some of these results are doubtful; see the notes after them.", "structure": {"cell": {"a": 3.872, "b": 13.002, "c": 13.766}, "sites": [["Na", "4c", 0, 0.1218, 0.25], ["Cu", "4c", 0, 0.8431, 0.25], ["Sc", "8f", 0, 0.3671, 0.0686], ["Se", "4a", 0, 0, 0], ["Se", "4c", 0, 0.451, 0.25], ["Se", "8f", 0, 0.2691, 0.6109]], "relaxed_in": "r²SCAN", "starting_structure": "a calculated one from the Alexandria database"}, "values": {"r²SCAN_gap_without_the_coupling_eV": 0.76, "r²SCAN_gap_with_the_coupling_eV": 0.72, "valence_top_at": "Γ", "conduction_bottom_at": "zone-boundary point k = (0, 1, 0)", "valence_spin_splitting_meV": 0, "valence_spin_splitting_coefficient_α_eV_Å": 0, "conduction_spin_splitting_meV": 0, "conduction_spin_splitting_coefficient_α_eV_Å": 0}, "ground_state": {"method": "r²SCAN", "program": "dft", "energy_above_hull_meV_per_atom": 23, "magnetic_order": "none"}, "notes_on_the_results": {"notes": ["Without the coupling, the valence edge at Γ has three levels within 261 meV. With it, the second pair of levels there lies 126 meV lower than the first, and the third 356 meV lower. The closest fit to one threefold level has a split-off energy of 220 meV. That doesn't count as a value, since without the coupling another level lies only 197 meV beyond them, and may be among those pairs.", "Without the coupling, the conduction edge isn't a threefold level that lies clear of the other bands, so it gets no split-off energy."]}, "run_times": {"this_property": ["r²SCAN+SOC single point with band energies (16 atoms, 48 k-points, with a search for the band edges over many further k-points): 25 s on 16 vCPUs (Intel Xeon)."]}}